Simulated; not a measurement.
{"formula": "AgPaSiO5", "space_group": "C2/c", "property": "electric field gradients and quadrupole couplings", "method": {"name": "r²SCAN", "program": "dft", "known_error": "In our tests on 74 crystals, 83 quadrupole couplings of various elements lay typically 10% from the measured ones, and within 25% four times in five, though small ones can be far off."}, "notes": ["The gradients are for atoms at rest. Vzz is the tensor's principal value of largest size. A coupling is the size of eQVzz/h, for the isotope's tabulated quadrupole moment Q (Stone, IAEA, INDC(NDS)-0833, 2021). A site's number counts its element's sites in the structure's order. The gradients are calculated with harder PAW data than usual, which can change the gradients at elements other than Pa by about a tenth.", "Spin–orbit coupling is left out, which can move the gradients at and beside Pa. In our tests it moved some heavy elements' by next to nothing, and Bi's in Bi₂Se₃ by over half.", "The remaining notes are on the crystal's structure and ground state.", "Few compounds of Pa have been made, so a missing competing phase is likelier than usual.", "Where empty 5f levels set the gap, that in r²SCAN can be far narrower than a hybrid functional's, and we haven't tested it against measurement.", "With spin–orbit coupling a gap in r²SCAN is usually too narrow, so it needn't be nearer the real one than the gap without."], "caution": "Some of these results are doubtful; see the notes after them.", "values": {"sites": {"Ag": {"Vzz_1e21_V_per_m2": -12.8, "asymmetry": 0.73}, "Pa": {"Vzz_1e21_V_per_m2": 23.5, "asymmetry": 0.27, "Vzz_axis": "at 53° to its shortest bond (to O)"}, "Si": {"Vzz_1e21_V_per_m2": 0.68, "asymmetry": 0.94}, "O1": {"Vzz_1e21_V_per_m2": 3.07, "asymmetry": 0.66, "isotope": "17O", "quadrupole_coupling_size_MHz": 1.9, "highest_NQR_line_MHz": 0.533}, "O2": {"Vzz_1e21_V_per_m2": 4.23, "asymmetry": 0.84, "isotope": "17O", "quadrupole_coupling_size_MHz": 2.62, "highest_NQR_line_MHz": 0.711}, "O3": {"Vzz_1e21_V_per_m2": 4.69, "asymmetry": 0.11, "isotope": "17O", "quadrupole_coupling_size_MHz": 2.9, "highest_NQR_line_MHz": 0.868}}}, "structure": {"cell": {"a": 7.52, "b": 8.918, "c": 8.167, "beta": 117.95}, "sites": [["Ag", "4e", 0, 0.0793, 0.25], ["Pa", "4c", 0.25, 0.25, 0], ["Si", "4e", 0, 0.42, 0.25], ["O", "4e", 0, 0.831, 0.25], ["O", "8f", 0.0507, 0.3081, 0.1186], ["O", "8f", 0.1927, 0.4736, 0.8755]], "relaxed_in": "r²SCAN", "starting_structure": "a calculated one from the Alexandria database"}, "ground_state": {"method": "r²SCAN", "program": "dft", "energy_above_hull_meV_per_atom": 32, "magnetic_order": "none"}, "notes_on_the_results": {"notes": ["Where the asymmetry is near 1, Vzz's sign and axis say little."]}, "run_times": {"this_property": ["r²SCAN single point with electric field gradients (16 atoms, 180 k-points, 800 eV cutoff): 36 s on 16 vCPUs (Intel Xeon)."]}}